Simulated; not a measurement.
{"formula": "K2NiRhF6", "space_group": "I4/mmm", "property": "orbital make-up of the electronic states", "method": {"name": "r²SCAN+U (U = 2.4 eV on Ni), with Löwdin's projections of the states", "program": "our DFT code", "known_error": "In our tests on eleven compounds of Cr to Ni, VASP's U, which acts on other orbitals than our DFT code's, gave the d states 1 to 9 points more of the valence edge, in one made the lowest empty state another band's, and moved the d states' centre up by up to 0.4 eV and the anion's p down by up to 0.6 in the five where those were compared, while another choice of orbitals often changes a share by 10 to 60% of itself."}, "notes": ["Our DFT code projects the states on free atoms' orbitals, made orthogonal by Löwdin's method, and our own script averages over energy, so counts and shares are approximate.", "A shell's centre is the mean energy of the middle 80% of its filled states, over all its element's atoms, and its marks are the means around their 10% and 90% points. Its count includes its share of the bonds, so a formally empty shell has one too.", "What a shell has below the lowest energy that is counted, as in the 2s bands of N, O and F, is left out, so its count can be short.", "Energies are from the valence-band top, and states are counted down to −12 eV, or −17 for K 3p. A shell may have gaps between its marks, so its centre is a mean and needn't be a level. Weight in a distant band can pull a mark far out, and the centre too.", "The U lowers the filled states of the shell that it acts on and raises the empty ones, so these figures depend on its size.", "The shares of the highest filled and the lowest empty state are means over any states that are degenerate with them. Those within 0.3 eV can differ, since a flatter band nearby can outweigh that state.", "The rest of the states lies in shells that aren't named, such as most elements' outer s, or in no orbital, as between the atoms. Most metals' empty p shells aren't projected on, so their neighbours' counts and shares take in part of that weight.", "The remaining notes are on the crystal's structure and ground state.", "r²SCAN+U can choose the wrong magnetic order, or give one to a crystal that really has none."], "caution": "The crystal's structure or ground state is in some doubt; see the notes after the results.", "values": {"filled_shells": {"K 3p": {"electrons_per_atom": 6.0, "centre_eV": -13.03, "lower_mark_eV": -13.1, "upper_mark_eV": -13.0}, "Ni 3d": {"electrons_per_atom": 8.1, "centre_eV": -3.75, "lower_mark_eV": -6.7, "upper_mark_eV": -2.4}, "Rh 4d": {"electrons_per_atom": 7.5, "centre_eV": -1.23, "lower_mark_eV": -6.0, "upper_mark_eV": -0.3}, "F 2p": {"electrons_per_atom": 5.7, "centre_eV": -5.06, "lower_mark_eV": -6.8, "upper_mark_eV": -3.3}}, "shares_within_0.3_eV_of_the_valence_band_top_percent": {"Rh 4d": 73, "F 2p": 18, "Ni 3d": 4, "the rest": 5}, "shares_within_0.3_eV_of_the_conduction_band_bottom_percent": {"Rh 4d": 64, "Ni 3d": 17, "F 2p": 12, "the rest": 7}, "shares_of_the_highest_filled_state_percent": {"Rh 4d": 73, "F 2p": 23, "the rest": 4}, "shares_of_the_lowest_empty_state_percent": {"Rh 4d": 68, "Ni 3d": 12, "F 2p": 9, "the rest": 11}, "other_spins_edge_below_the_valence_band_top_eV": 0.28, "other_spins_edge_above_the_conduction_band_bottom_eV": 0.7, "top_and_bottom_have_opposite_spins": false}, "structure": {"cell": {"a": 5.722, "c": 8.565}, "sites": [["K", "4d", 0, 0.5, 0.25], ["Ni", "2a", 0, 0, 0], ["Rh", "2b", 0, 0, 0.5], ["F", "4e", 0, 0, 0.2288], ["F", "8h", 0.2481, 0.2481, 0]], "relaxed_in": "r²SCAN+U (U = 2.4 eV on Ni)", "starting_structure": "a calculated one from the Alexandria database"}, "ground_state": {"method": "r²SCAN+U", "program": "our DFT code", "energy_above_hull_meV_per_atom": 99, "magnetic_order": "ferrimagnetic"}, "notes_on_the_results": {"notes": ["The highest energy at which K 3p holds most of the states is −12.90 eV, and the next band begins 4.95 eV above that.", "The remaining notes are on the crystal's structure and ground state.", "The crystal has moments on Rh, which has no U, and in our tests on such compounds the gap in r²SCAN+U was typically a third of HSE06's.", "The ground state leaves out spin–orbit coupling, which is strong on Rh, and can change or remove the moments, and with them the order and any gap."]}, "run_times": {"this_property": ["Our DFT code, r²SCAN+U single point with density of states (10 atoms, 6×6×6 k-mesh, 13×13×13 k-mesh for the density of states, spin-polarised): 29 s on 16 vCPUs (Intel Xeon)."]}}